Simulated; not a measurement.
{"formula": "ZrVO4", "space_group": "C2/m", "property": "magnetic ordering temperature, exchange couplings and magnons", "method": {"name": "r²SCAN+U (U = 1 eV on V) fit to collinear orders' energies, with a classical Monte Carlo", "program": "The DFT code and UppASD 6.0.2", "known_error": "On oxides and fluorides with a U it was mostly too low, and came within a quarter of the measured ordering temperature for 7 of 9 in our first test but only 1 of 11 in a second, where it gave 0.1 to 2 times the measured one, and it was far too high for a ferromagnetic iodide."}, "notes": ["These values belong to the calculated collinear order, which may well not be the real one, and another order would have others.", "The couplings are from the energies of collinear orders, with the relaxed crystal held. 19 runs were made, in cells of up to 24 atoms. The k-meshes have 36 to 72 points.", "The magnons are from linear spin-wave theory without anisotropy.", "The Curie–Weiss temperature is much rougher than an ordering temperature, and can have the wrong sign where couplings compete.", "A coupling's neighbours are the number of such pairs that an atom of its first site has, on average.", "With the same couplings, quantum spins S would have mean-field and Curie–Weiss temperatures (S + 1)/S times as large as these classical ones.", "With a U the couplings and magnons may still be too strong. Classical spins order too low, which can hide that in the temperature.", "The remaining notes are on the crystal's structure and ground state.", "r²SCAN+U can choose the wrong magnetic order, or give one to a crystal that really has none.", "A U can give moments to a compound with one d electron that really has none, as it does the metal SrVO₃, and VO₂, whose ions really pair."], "caution": "Some of these results are doubtful; see the notes after them.", "values": {"neel_temperature_K": 9.1, "mean_field_temperature_K": 17, "curie_weiss_temperature_K": 15, "model_keeps_the_order": true, "magnon_bandwidth_meV": 15, "fastest_magnon_speed_km_per_s": 1.3, "slowest_magnon_speed_km_per_s": 0.25, "mean_spins_with_what_they_induce_μB": {"V": 1.0}, "chief_couplings": [{"pair": "V–V", "distance_Å": 3.29, "neighbours": 2, "spins": "parallel", "J_meV": 0.29}, {"pair": "V–V", "distance_Å": 3.87, "neighbours": 2, "spins": "parallel", "J_meV": 1.6}, {"pair": "V–V", "distance_Å": 4.97, "neighbours": 2, "spins": "parallel", "J_meV": 0.17}, {"pair": "V–V", "distance_Å": 6.36, "neighbours": 1, "spins": "opposed", "J_meV": -0.51}, {"pair": "V–V", "distance_Å": 6.68, "neighbours": 4, "spins": "opposed", "J_meV": 0.05}]}, "structure": {"cell": {"a": 12.787, "b": 3.865, "c": 6.688, "beta": 107.46}, "sites": [["Zr", "4i", 0.1047, 0, 0.2123], ["V", "4i", 0.1951, 0, 0.7961], ["O", "4i", 0.0608, 0, 0.8799], ["O", "4i", 0.1284, 0, 0.5388], ["O", "4i", 0.2654, 0, 0.1387], ["O", "4i", 0.3448, 0, 0.7664]], "relaxed_in": "r²SCAN+U (U = 1 eV on V)", "starting_structure": "a calculated one from the Alexandria database"}, "ground_state": {"method": "r²SCAN+U", "program": "dft", "energy_above_hull_meV_per_atom": 53, "magnetic_order": "antiferromagnetic", "kind_of_order_is_decided_in_this_method": false}, "notes_on_the_results": {"notes": ["They are fitted to E = −Σ J e·e over pairs of unit vectors, so a positive J favours parallel spins. There are 7 couplings, out to 6.7 Å, which take in those of longer bonds. Of the couplings, 2 are too small to tell from none, and taken as none. The fit has no separate term for one bond within that reach. The fit misses the energies by 0.05 meV per spin, where those energies span 4.2 meV per spin. So large a misfit could hide weak couplings that matter, so the results are rough.", "All of one atom's couplings add up to: V +4.45 meV. In such a sum each counts as positive where it favours this order. In the model, parallel spins lie 0.33 meV per spin above this order, with the structure held.", "In the model this order is stable against every small turn, so no spiral, canting or other order lies lower.", "The remaining notes are on the crystal's structure and ground state.", "Another structure of this formula, one from Alexandria in space group P2/c, lies 51 meV per atom below the crystal.", "The magnetic order is undecided, since the lowest states are too close to rank with confidence.", "The gap depends on the order: in r²SCAN+U and on the same k-points, another state, with a net moment of 1.0 μB per formula unit, has a gap that is 0.08 eV narrower."]}, "run_times": {"this_property": ["r²SCAN+U single point, 17 runs (24 atoms, 36 k-points, spin-polarised): 7 to 19 s each on 16 vCPUs (AMD EPYC), summing to 3.0 min.", "r²SCAN+U single point, 2 runs (12 atoms, 72 k-points, spin-polarised): 12 to 18 s each on 4 vCPUs (AMD EPYC).", "UppASD, classical Heisenberg Monte Carlo temperature scan with the model's ground state and spin waves (4 spins and 22 couplings per cell, supercells of some thousands of spins): 19 s on 16 vCPUs (Intel Xeon).", "Together these used 55 vCPU-minutes."]}}